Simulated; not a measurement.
{"formula": "K3LiPu2S6", "space_group": "C2/m", "property": "Bader charges", "method": {"name": "r²SCAN+rVV10, with Bader's analysis of the density", "program": "our DFT code", "known_error": "In our tests on over 100 crystals, our DFT code's and VASP's mean charges of an element differed by 0.01 e in the median, and by about 0.3 e at most, in perchlorates, where our DFT code's match a calculation with all the electrons."}, "notes": ["A Bader charge is not an oxidation state: in a salt it's usually smaller, and in an alloy it also counts how the atoms share the space.", "Our own script averages the atoms' charges, and gives any maximum of the density on a bond between two like atoms of a non-metal or metalloid to those atoms.", "The values leave out spin–orbit coupling.", "The remaining notes are on the crystal's structure and ground state.", "A partly filled 5f shell has several states in r²SCAN, and a calculation can end in one that is up to 0.1 eV per atom above the lowest, with another gap and another ranking of the magnetic orders.", "r²SCAN puts the filled 5f levels of plutonium too high and the empty ones too low, so the real gap may be much wider than r²SCAN's.", "r²SCAN+rVV10 can choose the wrong magnetic order, or give one to a crystal that really has none."], "caution": "The crystal's structure or ground state is in some doubt; see the notes after the results.", "values": {"mean_charges_e": {"K": 0.8, "Li": 0.92, "Pu": 1.98, "S": -1.21}, "mean_basin_volumes_Å3": {"K": 20.8, "Li": 4.3, "Pu": 18.8, "S": 33.2}}, "structure": {"cell": {"a": 6.922, "b": 12.177, "c": 7.563, "beta": 108.02}, "sites": [["K", "2a", 0, 0, 0], ["K", "4g", 0, 0.3412, 0], ["Li", "2d", 0, 0.5, 0.5], ["Pu", "4h", 0, 0.1669, 0.5], ["S", "4i", 0.2208, 0, 0.6977], ["S", "8j", 0.2412, 0.3254, 0.7032]], "relaxed_in": "r²SCAN+rVV10", "starting_structure": "a calculated one from the Alexandria database"}, "ground_state": {"method": "r²SCAN+rVV10", "program": "our DFT code", "energy_above_hull_meV_per_atom": 7, "magnetic_order": "ferromagnetic", "kind_of_order_is_decided_in_this_method": false}, "notes_on_the_results": {"notes": ["The remaining notes are on the crystal's structure and ground state.", "The ground state's moments on plutonium are the spins alone, without the orbital moments that spin–orbit coupling brings. The real moments on plutonium, and their order, may be quite different, or they may vanish.", "The magnetic order is undecided, since the lowest states are too close to rank with confidence."]}, "run_times": {"this_property": ["Our DFT code, r²SCAN+rVV10 single point with Bader charges (12 atoms, 160 k-points, spin-polarised): 79 s on 16 vCPUs (Intel Xeon)."]}}